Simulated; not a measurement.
{"material": "amorphous As₃₈Sb₂₃Te₃₉", "family": "selector and phase-change alloys", "design": {"base": "Sb", "second": "Te", "second_percent": 39, "third": "As", "third_percent": 38, "fourth": null, "fourth_percent": 0}, "nominal_atomic_percent": {"As": 38.0, "Sb": 23.0, "Te": 39.0}, "method": "One cell of this glass, which learned potentials quenched from the melt and DFT then relaxed. One cell's values scatter about the glass's. The melts were cooled under a load, which was chosen to bring six trial glasses near their measured densities. So fast a quench leaves more disorder than a real glass has, and the composition may really crystallise or unmix. VASP then calculated the cells in r²SCAN+rVV10 at one k-point, without spin. A learned potential proposes how the ions follow a strain or a field, and directions in which it slides are pinned. That can leave one cell's modulus a fifth too high. The moduli are Voigt's averages, an upper bound. Neighbours are counted within 0.4 Å of the sum of their covalent radii but not across four-membered rings, and their means are over the atoms. The mean bond length averages each kind of bond's median. The formation energy is from the elements' crystals and molecules, with no correction. The electrons' responses are plain r²SCAN's. The spectrum is of independent electrons on a finer mesh, with the empty bands raised by HSE06's shift. Tauc's line is fitted where α is 100,000 to 400,000 per cm. The index is at 1550 nm, from that spectrum alone. The index leaves out the defects' absorption, below the Tauc gap or under 0.25 eV in r²SCAN. A nearly gapless cell's index can be a fifth from the others'.", "check_against_measurements": {"summary": "Against measurements on chalcogenide films and glasses, this method's mean error, and its root-mean-square error in a change, were: density 3% low and 4% (32 cases, and 1 with no value); Young's modulus 14% low and 20% (32 cases); index 7% high and 11% (18 cases); dielectric constant κ 4% high and 24% (8 cases, and 2 with no value); Tauc gap 22% low and 29% (27 cases). Over amorphous materials of all sorts, they were 1% high and 2% for 50 bond lengths, and 1% high and 13% for 53 coordination numbers. Between like materials the Tauc gap did no better than predicting no change. There were too few cases to judge dielectric constant κ. No formation energy or thermal conductivity was compared.", "properties": {"density": {"bar": "met", "least_change_taken_as_resolved": "10%"}, "Young's modulus": {"bar": "missed, with an error in a change of 20%, against a bar of 13% and 44% for predicting no change", "least_change_taken_as_resolved": "22%"}, "refractive index": {"bar": "missed, with an error in a change of 11%, against a bar of 3.5% and 22% for predicting no change", "least_change_taken_as_resolved": "13%"}, "mean bond length": {"bar": "missed, with an error in a change of 2.7% among films, against a bar of 2% and 22% for predicting no change", "least_change_taken_as_resolved": "4%"}, "mean coordination number": {"bar": "missed, with an error in a change of 13% (15% among films), against a bar of 10% and 69% for predicting no change", "least_change_taken_as_resolved": "17%"}}, "failed": {"Tauc gap, between like materials": "an error in a change of 29%, against a bar of 9% and 24% for predicting no change"}}, "atoms_in_the_cell": {"As": 39, "Sb": 23, "Te": 40}, "density_g_per_cm3": 5.536, "youngs_modulus_gpa": 21.582, "mean_coordination": 2.686, "mean_bond_length_angstrom": 2.702, "formation_energy_ev_per_atom": 0.082, "static_dielectric_constant": 28.671, "refractive_index": 4.646, "tauc_gap_ev": 0.671, "bulk_modulus_gpa": 17.658, "shear_modulus_gpa": 8.325, "electronic_dielectric_constant": 17.629, "hse06_gap_between_levels_at_gamma_ev": 0.627, "failures": [], "structure_from_the_learned_potential": {"cubic_cell_side_angstrom": 14.677, "positions_angstrom": {"As": [[1.132, 3.37, 6.988], [9.654, 10.426, 0.818], [7.936, 7.393, 5.298], [13.237, 4.002, 11.418], [11.889, 0.716, 5.665], [4.175, 3.462, 5.49], [6.189, 10.895, 0.461], [13.303, 10.345, 10.308], [5.758, 10.187, 11.66], [1.067, 6.033, 12.328], [11.198, 14.38, 7.8], [0.259, 8.813, 9.289], [8.938, 0.621, 7.906], [2.379, 2.709, 12.646], [9.374, 13.858, 14.545], [9.124, 9.133, 13.437], [5.038, 12.873, 14.228], [3.699, 4.665, 13.352], [1.829, 3.416, 4.587], [4.338, 5.905, 4.96], [12.994, 13.225, 13.803], [3.842, 11.496, 12.581], [5.922, 6.945, 6.626], [11.887, 1.895, 0.903], [7.499, 9.705, 8.769], [5.515, 3.104, 14.038], [7.585, 11.018, 13.106], [2.052, 10.03, 10.388], [14.115, 6.165, 10.465], [8.615, 8.72, 2.266], [10.476, 2.824, 2.729], [12.752, 10.818, 3.27], [2.739, 11.607, 8.579], [4.997, 7.966, 12.465], [0.092, 9.545, 6.99], [13.924, 2.534, 2.115], [0.461, 3.215, 0.017], [13.667, 13.635, 5.636], [13.88, 4.964, 13.6]], "Sb": [[0.757, 12.03, 13.276], [5.779, 2.859, 3.36], [14.034, 7.149, 6.099], [12.472, 1.718, 9.211], [0.914, 14.087, 11.219], [12.276, 10.157, 0.721], [7.805, 0.544, 5.497], [10.57, 6.925, 2.781], [7.051, 5.223, 8.287], [2.211, 0.79, 4.351], [0.587, 10.099, 2.652], [9.455, 3.066, 13.506], [6.031, 11.091, 5.382], [10.169, 0.001, 12.067], [11.805, 10.238, 8.041], [4.588, 1.221, 12.299], [3.244, 12.438, 1.462], [8.514, 9.808, 6.272], [11.606, 13.984, 1.485], [6.088, 2.297, 10.076], [7.284, 13.384, 8.734], [2.45, 4.688, 1.109], [2.691, 8.908, 5.601]], "Te": [[11.22, 12.002, 12.26], [3.326, 8.581, 14.502], [7.385, 14.152, 11.461], [4.504, 4.527, 9.367], [1.613, 14.334, 0.105], [10.679, 5.064, 11.438], [13.323, 0.83, 12.572], [5.006, 9.147, 3.655], [11.666, 8.886, 4.624], [3.437, 7.749, 10.358], [8.09, 1.251, 0.764], [0.735, 8.456, 13.359], [9.179, 4.623, 1.243], [1.312, 3.303, 10.402], [3.426, 2.087, 1.589], [7.339, 12.377, 2.374], [14.589, 14.096, 3.191], [9.549, 11.076, 9.716], [7.68, 7.424, 10.077], [7.212, 4.373, 12.404], [12.564, 4.407, 3.394], [9.982, 6.134, 6.448], [14.248, 12.709, 9.206], [4.599, 9.949, 7.655], [1.732, 5.989, 7.322], [12.369, 7.399, 0.744], [8.024, 3.319, 5.322], [5.761, 5.608, 2.724], [3.934, 13.127, 10.438], [0.828, 7.451, 3.575], [1.852, 11.501, 4.727], [7.584, 7.491, 0.161], [10.147, 13.92, 4.261], [12.461, 7.855, 11.71], [5.011, 13.854, 3.188], [5.246, 0.599, 7.859], [0.968, 0.152, 6.915], [9.921, 2.972, 9.656], [13.151, 3.566, 7.12], [11.306, 7.486, 8.599]]}}, "structure_relaxed_by_dft": {"cubic_cell_side_angstrom": 14.809, "positions_angstrom": {"As": [[0.851, 3.451, 7.081], [9.789, 10.339, 1.072], [7.246, 7.647, 5.116], [13.432, 4.136, 11.479], [12.025, 0.382, 5.748], [4.0, 3.482, 5.781], [6.122, 10.893, 0.538], [13.347, 10.295, 10.339], [5.926, 10.299, 11.757], [1.192, 6.228, 12.372], [11.245, 14.52, 8.001], [0.273, 8.905, 9.236], [8.98, 0.706, 7.985], [2.608, 3.062, 12.725], [9.303, 13.997, 14.553], [9.125, 9.023, 13.877], [5.101, 12.869, 14.264], [3.942, 4.951, 13.596], [1.705, 3.384, 4.713], [4.042, 5.89, 5.191], [12.978, 13.528, 13.718], [3.897, 11.486, 12.598], [5.594, 7.002, 6.828], [12.078, 1.768, 0.789], [7.447, 9.536, 8.874], [5.683, 3.259, 14.305], [7.664, 10.98, 13.423], [1.969, 10.17, 10.501], [14.3, 6.307, 10.528], [9.059, 8.567, 2.654], [10.877, 2.773, 2.765], [13.099, 10.956, 3.221], [2.548, 11.846, 8.726], [5.069, 8.095, 12.517], [0.133, 9.736, 6.932], [14.307, 2.085, 1.829], [0.766, 3.252, 14.548], [13.808, 13.44, 5.668], [14.206, 5.017, 13.65]], "Sb": [[0.624, 12.507, 13.268], [5.715, 2.902, 3.656], [14.012, 7.336, 6.119], [12.533, 1.885, 9.129], [0.643, 14.435, 11.114], [12.429, 10.249, 0.717], [8.0, 0.554, 5.5], [11.124, 6.865, 3.003], [7.147, 5.284, 8.167], [2.114, 0.744, 4.546], [0.731, 10.048, 2.498], [9.635, 3.107, 13.752], [6.094, 11.359, 5.611], [9.993, 14.686, 11.953], [11.655, 10.285, 8.223], [4.681, 1.325, 12.647], [3.166, 12.692, 1.28], [8.434, 9.677, 6.362], [11.611, 13.994, 1.225], [6.17, 2.4, 10.347], [7.205, 13.595, 8.668], [2.577, 4.808, 1.136], [2.541, 8.917, 5.861]], "Te": [[11.277, 12.089, 12.335], [3.38, 8.684, 14.539], [7.282, 13.895, 11.484], [4.688, 4.625, 9.564], [1.706, 14.709, 14.716], [10.882, 5.125, 11.599], [13.142, 1.035, 12.477], [5.402, 9.218, 3.882], [11.868, 9.188, 4.66], [3.494, 7.96, 10.417], [8.164, 1.311, 0.723], [0.701, 8.618, 13.376], [9.558, 4.658, 1.413], [1.477, 3.371, 10.487], [3.48, 2.185, 1.726], [7.352, 12.581, 2.196], [14.678, 14.266, 3.295], [9.462, 10.94, 9.887], [7.951, 7.254, 10.069], [7.417, 4.539, 12.722], [13.22, 4.01, 3.215], [9.946, 6.427, 6.417], [14.205, 12.828, 9.226], [4.531, 10.293, 7.779], [1.606, 5.99, 7.431], [12.794, 7.497, 0.866], [8.401, 3.284, 5.178], [5.508, 5.599, 2.854], [3.735, 13.314, 10.611], [0.962, 7.508, 3.642], [2.337, 11.348, 4.413], [7.65, 7.495, 0.664], [10.181, 13.827, 4.436], [12.732, 7.993, 11.876], [5.0, 13.991, 3.043], [5.259, 0.793, 8.12], [0.781, 0.076, 7.017], [10.006, 3.075, 9.852], [13.03, 3.816, 7.044], [11.662, 7.42, 8.355]]}}, "run_times": ["melt and quench on a learned NEP in LAMMPS, and an anneal on PET-MAD-S 1.6, 6 runs (98 to 102 atoms): 696 to 1,006 s each on 4 vCPUs (AMD EPYC).", "r²SCAN+rVV10 relaxation in VASP, 6 runs (98 to 102 atoms): 319 to 2,873 s each on 16 vCPUs (AMD EPYC).", "r²SCAN response to a field in VASP, 3 runs (98 to 102 atoms): 2,014 to 5,743 s each on 16 vCPUs (AMD EPYC).", "r²SCAN+rVV10 force constants in VASP, 3 runs (98 to 102 atoms): 355 to 611 s each on 16 vCPUs (AMD EPYC, Intel Xeon).", "r²SCAN+rVV10 elastic constants in VASP, 6 runs (98 to 102 atoms): 702 to 1,881 s each on 16 vCPUs (AMD EPYC).", "HSE06 levels in VASP, 4 runs (98 to 102 atoms): 142 to 252 s each on 16 vCPUs (AMD EPYC).", "r²SCAN optical spectrum in VASP, 4 runs (98 to 102 atoms): 382 to 682 s each on 16 vCPUs (AMD EPYC).", "r²SCAN response to a field in VASP, with no result: 14,195 s on 16 vCPUs (Intel Xeon)."]}